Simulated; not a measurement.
{"formula": "Sn7Cl2F12", "space_group": "P-6", "property": "electric field gradients and quadrupole couplings", "method": {"name": "r²SCAN", "program": "dft", "known_error": "In our tests on 74 crystals, 83 quadrupole couplings of various elements lay typically 10% from the measured ones, and within 25% four times in five, though small ones can be far off."}, "notes": ["The gradients are for atoms at rest. Vzz is the tensor's principal value of largest size. A coupling is the size of eQVzz/h, for the isotope's tabulated quadrupole moment Q (Stone, IAEA, INDC(NDS)-0833, 2021). A site's number counts its element's sites in the structure's order.", "Spin–orbit coupling is left out, which can move the gradients at and beside Sn. In our tests it moved some heavy elements' by next to nothing, and Bi's in Bi₂Se₃ by over half.", "The remaining notes are on the crystal's structure and ground state.", "The gap of a halide in r²SCAN is typically 25 to 35% too narrow, by our tests."], "structure": {"cell": {"a": 10.297, "c": 4.003}, "sites": [["Sn", "1a", 0, 0, 0], ["Sn", "3j", 0.4228, 0.1018, 0], ["Sn", "3k", 0.1316, 0.7404, 0.5], ["Cl", "1c", "1/3", "2/3", 0], ["Cl", "1f", "2/3", "1/3", 0.5], ["F", "3j", 0.1176, 0.2906, 0], ["F", "3j", 0.453, 0.4234, 0], ["F", "3k", 0.0265, 0.3905, 0.5], ["F", "3k", 0.1727, 0.1462, 0.5]], "relaxed_in": "r²SCAN", "starting_structure": "a guess, made by putting other elements into another crystal's structure, and relaxing or resizing it with learned potentials"}, "values": {"sites": {"Sn1": {"Vzz_1e21_V_per_m2": -2.96, "asymmetry": 0.0}, "Sn2": {"Vzz_1e21_V_per_m2": -20.1, "asymmetry": 0.09}, "Sn3": {"Vzz_1e21_V_per_m2": -10.6, "asymmetry": 0.09}, "Cl1": {"Vzz_1e21_V_per_m2": 1.41, "asymmetry": 0.0, "Vzz_axis": "along c", "isotope": "35Cl", "quadrupole_coupling_size_MHz": 2.78, "highest_NQR_line_MHz": 1.39}, "Cl2": {"Vzz_1e21_V_per_m2": 1.81, "asymmetry": 0.0, "Vzz_axis": "along c", "isotope": "35Cl", "quadrupole_coupling_size_MHz": 3.58, "highest_NQR_line_MHz": 1.79}, "F1": {"Vzz_1e21_V_per_m2": -1.48, "asymmetry": 0.46}, "F2": {"Vzz_1e21_V_per_m2": 8.3, "asymmetry": 0.18}, "F3": {"Vzz_1e21_V_per_m2": -5.91, "asymmetry": 0.17}, "F4": {"Vzz_1e21_V_per_m2": 4.4, "asymmetry": 0.69}}}, "ground_state": {"method": "r²SCAN", "program": "dft", "energy_above_hull_meV_per_atom": 68, "magnetic_order": "none"}, "notes_on_the_results": {"notes": ["By Löwdin's projections, Cl1's p orbital along the axis of Vzz holds 1.82 electrons, and the two across it 1.85 each on average; Cl2's p orbital along the axis of Vzz holds 1.81 electrons, and the two across it 1.84 each on average. These counts move charge from anions to cations, so they compare only between sites with like neighbours, and to about 0.03 electron. In our tests an imbalance of under 0.2 electron followed the gradient poorly."]}, "run_times": {"this_property": ["r²SCAN single point with electric field gradients (21 atoms, 144 k-points): 41 s on 4 vCPUs (Intel Xeon).", "r²SCAN single point (21 atoms, 144 k-points): 60 s on 4 vCPUs (Intel Xeon).", "Together these used 6.7 vCPU-minutes."]}}